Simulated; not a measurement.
{"formula": "Cd(NH3)2Cl2", "space_group": "C2/m", "property": "spin–orbit splittings at the band edges", "method": {"name": "r²SCAN with spin–orbit coupling", "program": "dft", "known_error": "In our tests on 11 semiconductors with no atom heavier than tellurium, r²SCAN's split-off energies were typically 5% under the measured ones (in Carrier and Wei, arXiv:cond-mat/0403409), while its gaps are usually too narrow, and its spin splittings have had only one test against measurement (Sakano et al., arXiv:1205.3005)."}, "notes": ["The bands, and so the gap, were made self-consistent with spin–orbit coupling, with no atom moved.", "The crystal has an inversion, which with time reversal keeps every level twofold, so no band's spins are split.", "Coordinates of k are in the reciprocal axes of the conventional cell.", "The remaining notes are on the crystal's structure and ground state.", "The gap in r²SCAN+rVV10 is typically 20 to 30% too narrow, by our tests."], "structure": {"cell": {"a": 8.19, "b": 8.061, "c": 3.946, "beta": 90.28}, "sites": [["Cd", "2a", 0, 0, 0], ["N", "4i", 0.2751, 0, 0.0131], ["H", "4i", 0.3269, 0, 0.7796], ["H", "8j", 0.1801, 0.3987, 0.8623], ["Cl", "4h", 0, 0.2314, 0.5]], "relaxed_in": "r²SCAN+rVV10", "starting_structure": "a calculated one from the Alexandria database"}, "values": {"r²SCAN_gap_without_the_coupling_eV": 4.21, "r²SCAN_gap_with_the_coupling_eV": 4.2, "valence_top_at": "zone-boundary point k = (1, 0, −0.5)", "conduction_bottom_at": "Γ", "valence_spin_splitting_meV": 0, "valence_spin_splitting_coefficient_α_eV_Å": 0, "conduction_spin_splitting_meV": 0, "conduction_spin_splitting_coefficient_α_eV_Å": 0}, "ground_state": {"method": "r²SCAN+rVV10", "program": "dft", "energy_above_hull_meV_per_atom": 0, "magnetic_order": "none"}, "notes_on_the_results": {"notes": ["Without the coupling, neither edge is a threefold level that lies clear of the other bands, so no split-off energy is given."]}, "run_times": {"this_property": ["r²SCAN single point, 2 runs (11 atoms): 5 s (64 k-points) and 13 s (300 k-points) on 4 vCPUs (Intel Xeon).", "r²SCAN single point with band energies, 2 runs (11 atoms, 64 k-points): 8 s (bands at 10 k-points) and 9 s (bands at 114 k-points) on 4 vCPUs (Intel Xeon).", "r²SCAN+SOC single point with band energies (11 atoms, 64 k-points, with a search for the band edges over many further k-points): 10 s on 16 vCPUs (Intel Xeon).", "Together these used 5.0 vCPU-minutes."]}}